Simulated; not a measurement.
{"title": "Infrared bands before and after a step. SnH₄(g) → SnH₃* + H*, at neighbouring atoms of two dimers in one row (bare Ge and bare Ge) on Si(001)-2×1", "sort": "dissociative adsorption", "process": "epitaxy on Si from the vapour, or its doping, pretreatment or contamination", "equation": "SnH₄(g) → SnH₃* + H*", "surface": "Si(001)-2×1: rows of dimers, eight to a cell. It is clean. The site is neighbouring atoms of two dimers in one row (Ge and Ge), which are bare. In the equation, * marks a group on the surface.", "molecules": ["stannane"], "series": [{"series": "dissociative adsorption, as the reaction changes (crystal: Si; face: (001)-2×1; cover of the other sites: none; at neighbouring atoms of two dimers in one row (bare Ge and bare Ge))", "what_changes": "the reaction", "here": "SnH₄(g) → SnH₃* + H*"}, {"series": "dissociative adsorption, as the site's atoms change (reaction: SnH₄(g) → SnH₃* + H*; crystal: Si; face: (001)-2×1; cover of the other sites: none; site: neighbouring atoms of two dimers in one row)", "what_changes": "the site's atoms", "here": "at neighbouring atoms of two dimers in one row (bare Ge and bare Ge)"}, {"series": "dissociative adsorption, as the site changes (reaction: SnH₄(g) → SnH₃* + H*; crystal: Si; face: (001)-2×1; cover of the other sites: none; site's atoms: Ge and Ge)", "what_changes": "the site", "here": "at neighbouring atoms of two dimers in one row (bare Ge and bare Ge)"}], "method": {"structures": "The slab has 7 atomic layers, and was built at the bulk's r²SCAN+rVV10 lattice constants. Its lowest two layers are held, as is the underside's ending of H. The top's reconstruction and cover were chosen, and weren't tested against others. A learned potential (or in a few steps a rule) proposed the step's product, and r²SCAN+rVV10 in our DFT code relaxed it and the surface before the step. Lower forms may exist. The periodic cell is 15.37 by 15.37 Å at 90°, with about 10 Å of vacuum along z. For this record each method relaxed all but the 64 held atoms again, in that same cell, by our quasi-Newton optimiser on VASP's forces, to 0.015 eV/Å unless a doubt says otherwise.", "dft": "Plane-wave PAW DFT in VASP 6.6.1, with a cutoff of 520 eV, the single k-point (0.25, 0.25), Gaussian smearing of 0.02 eV, a dipole correction, and no spin unless a note says so. A value is r²SCAN+rVV10's unless it names another method.", "vibrations": "Each method's force constants are from central differences of its forces, at ±0.03 Å, or ±0.015 Å for an H on C, N, O, F or another H. Only the atoms whose positions are listed move: the added and the reacting groups, some other groups whose bond to H the step stretches, shortens or turns, and some of the atoms that hold them. The others are held in place, and atoms that a translation of the slab relates share their constants.", "bands": "A band gathers nearby modes with one assignment, and gives their summed intensity and their mean wavenumber, weighted by the intensities of r²SCAN+rVV10's modes. Another method's modes, and those with every moving H replaced by D, are matched by overlap, and left out where that is poor. Modes under 300 cm⁻¹ aren't given, nor the slab's own, nor most that are dark because like groups move out of phase. A band's coupling is the kinetic energy that the held neighbours would have as free masses, as a share of its own. It's stated from 4%, where the band is less sure, and the band is left out from 8%, or from 30% for a ligand's own motion. Some that are given still lie among the slab's own phonons, and would mix with them.", "assignments": "Our code makes the assignments, by each bond's share of the potential energy and the bends' kinetic energies. Shares are rough for bends, and for bonds in a ring or a bridge, so a name with a share under half is unsure too. “On” lists a group's bonded neighbours, and a dash says nothing of a bond's order. Symmetric and antisymmetric compare a bridge's bonds to like atoms, and otherwise the like bonds of the atom that is named first. A force constant is the Cartesian one between the bond's two atoms, along the bond, and not a valence one.", "intensities": "An intensity is the usual double-harmonic one, per mole of cells, for only the named directions of the field. The normal one is from the slope of the whole cell's dipole, so it includes the slab's screening, and is that for a field in the vacuum. That slope is found from the forces in fields of ±0.1 V/Å. The in-plane one sums both directions, from PBEsol's Born charges by perturbation theory, with no dipole correction. These are rough on so few k-points, and what their sum misses zero by is taken off the slab's own heavy atoms. ", "anharmonicity": "“With anharmonicity” is an estimate for stretches of H, which takes each bond as a Morse oscillator whose exponent is from DFT's forces at ±0.06 Å, with one exponent for all of a carbon's H. It's rough for hydrogen-bonded groups."}, "known_errors": ["Against 31 measured bands of groups on semiconductors, r²SCAN+rVV10's wavenumbers (with anharmonicity for stretches of H, and otherwise harmonic) are a median 0.6% off, or 12 cm⁻¹, with 12 too high. 30 are within 6%, and the worst is 7% off. Of 23 differences of 20 cm⁻¹ or more between like bands, 23 have the right sign, and their median error is 30%. That passed our marks, which were a median of 2.5%, nine in ten within 6%, four signs in five, and differences to 50%.", "Intensities weren't checked on surfaces. In 21 measured bands of 8 small gases, r²SCAN+rVV10's are a median 18% off, and lie between 0.7 and 1.6 times the measured ones, which are themselves unsure by 10 to 20%.", "On 10 structures, letting one more shell of atoms move moved the bands above 1200 cm⁻¹ by a median of under 0.1% (at most 0.9%), and moved or split the lower ones by a median 0.7% (at most 7.4%). The former's intensities of over 10 km/mol changed by a median of under 1% (at most 87%).", "On 10 structures, a cutoff of 800 eV with finer grids (or on a metal a finer k-mesh and semicore shells) moved the bands above 1200 cm⁻¹ by a median 0.4% (at most 0.9%), and moved or split the lower ones by a median 0.2% (at most 2.1%). The former's intensities of over 10 km/mol changed by a median 3% (at most 25%).", "Wavenumbers are unscaled, and are for this one structure at rest, with its periodic images moving in phase. Overtones, Fermi resonances, line widths, temperature, other conformers and sites, and coupling to groups that are held are all left out."], "after_the_step": {"moving_atoms": "SnGe₂H₄", "modes_given": "11 of 21", "bands": [{"assignment": "Ge–H stretch of GeH on three Si", "at": "Ge11", "modes": 1, "harmonic_per_cm": {"r²SCAN+rVV10": 2056, "rev-vdW-DF2": 1956, "PBEsol": 1989}, "with_anharmonicity_per_cm": 1975, "harmonic_with_D_per_cm": 1463, "normal_intensity_km_per_mol": {"r²SCAN+rVV10": 18, "rev-vdW-DF2": 18, "PBEsol": 15}, "in_plane_intensity_km_per_mol": {"PBEsol": 57}, "bond_Å": {"r²SCAN+rVV10": 1.542, "rev-vdW-DF2": 1.559, "PBEsol": 1.551}, "force_constant_eV_per_Å2": 14.8}, {"assignment": "antisymmetric Sn–H stretch of SnH₃ on Ge", "at": "Sn145", "modes": 1, "harmonic_per_cm": {"r²SCAN+rVV10": 1934, "rev-vdW-DF2": 1858, "PBEsol": 1889}, "with_anharmonicity_per_cm": 1870, "harmonic_with_D_per_cm": 1375, "normal_intensity_km_per_mol": {"r²SCAN+rVV10": 13, "rev-vdW-DF2": 10, "PBEsol": 6.5}, "in_plane_intensity_km_per_mol": {"PBEsol": 200}, "bond_Å": {"r²SCAN+rVV10": 1.706, "rev-vdW-DF2": 1.72, "PBEsol": 1.711}, "force_constant_eV_per_Å2": 13.0}, {"assignment": "Sn–H stretch of SnH₃ on Ge", "at": "Sn145", "modes": 1, "harmonic_per_cm": {"r²SCAN+rVV10": 1920, "rev-vdW-DF2": 1844, "PBEsol": 1881}, "with_anharmonicity_per_cm": 1855, "harmonic_with_D_per_cm": 1364, "normal_intensity_km_per_mol": {"r²SCAN+rVV10": 22, "rev-vdW-DF2": 20, "PBEsol": 7.0}, "in_plane_intensity_km_per_mol": {"PBEsol": 150}, "bond_Å": {"r²SCAN+rVV10": 1.71, "rev-vdW-DF2": 1.723, "PBEsol": 1.713}, "force_constant_eV_per_Å2": 12.8}, {"assignment": "symmetric Sn–H stretch of SnH₃ on Ge", "at": "Sn145", "modes": 1, "harmonic_per_cm": {"r²SCAN+rVV10": 1903, "rev-vdW-DF2": 1822, "PBEsol": 1862}, "with_anharmonicity_per_cm": 1838, "harmonic_with_D_per_cm": 1349, "normal_intensity_km_per_mol": {"r²SCAN+rVV10": 18, "rev-vdW-DF2": 24, "PBEsol": 32}, "in_plane_intensity_km_per_mol": {"PBEsol": 79}, "bond_Å": {"r²SCAN+rVV10": 1.711, "rev-vdW-DF2": 1.725, "PBEsol": 1.714}, "force_constant_eV_per_Å2": 12.6}, {"assignment": "antisymmetric deformation of SnH₃ on Ge", "at": "Sn145", "modes": 2, "harmonic_per_cm": {"r²SCAN+rVV10": 708, "rev-vdW-DF2": 680, "PBEsol": 681}, "harmonic_with_D_per_cm": 502, "normal_intensity_km_per_mol": {"r²SCAN+rVV10": 2.8, "rev-vdW-DF2": 2.7, "PBEsol": 1.0}, "in_plane_intensity_km_per_mol": {"PBEsol": 120}}, {"assignment": "umbrella of SnH₃ on Ge", "at": "Sn145", "modes": 1, "harmonic_per_cm": {"r²SCAN+rVV10": 638, "rev-vdW-DF2": 612, "PBEsol": 609}, "harmonic_with_D_per_cm": 455, "normal_intensity_km_per_mol": {"r²SCAN+rVV10": 160, "rev-vdW-DF2": 150, "PBEsol": 140}, "in_plane_intensity_km_per_mol": {"PBEsol": 83}}, {"assignment": "bend of GeH on three Si", "at": "Ge11", "modes": 2, "harmonic_per_cm": {"r²SCAN+rVV10": 573, "rev-vdW-DF2": 543, "PBEsol": 540}, "range_per_cm": [568, 578], "harmonic_with_D_per_cm": 408, "normal_intensity_km_per_mol": {"r²SCAN+rVV10": 0.4, "rev-vdW-DF2": 0.3, "PBEsol": 0.3}, "in_plane_intensity_km_per_mol": {"PBEsol": 410}}, {"assignment": "rock of SnH₃ on Ge", "at": "Sn145", "modes": 2, "harmonic_per_cm": {"r²SCAN+rVV10": 378, "rev-vdW-DF2": 360, "PBEsol": 364}, "harmonic_with_D_per_cm": 277, "normal_intensity_km_per_mol": {"r²SCAN+rVV10": 0.9, "rev-vdW-DF2": 0.9, "PBEsol": 0.5}, "in_plane_intensity_km_per_mol": {"PBEsol": 9.2}}], "agreement": "rev-vdW-DF2's wavenumbers lie a mean 4.4% below r²SCAN+rVV10's, and it agrees on the order of 8 of 8 pairs of bands 20 to 200 cm⁻¹ apart. PBEsol's wavenumbers lie a mean 3.4% below r²SCAN+rVV10's, and it agrees on the order of 8 of 8 pairs of bands 20 to 200 cm⁻¹ apart.", "positions_Å": "Ge11 8.44 7.66 13.80; Ge15 8.36 11.53 13.75; Sn145 7.58 11.68 16.23; H146 7.76 7.69 15.19; H147 5.87 11.59 16.21; H148 8.22 10.39 17.16; H149 8.08 13.18 16.88"}, "difference_spectrum": {"about": "r²SCAN+rVV10's harmonic spectrum of the moving groups alone, after the step less before, for a field along the normal, with Gaussian lines 20 cm⁻¹ wide at half height. These are its largest peaks above 950 cm⁻¹ that come from the bands given, each as the km/mol of one line of the same height. A band that only shifts makes a loss beside a gain, though one of the two can be too low or too weak to be listed. Gases aren't included. Nor are any groups that were held, whose intensities can change by as much or more, as an adsorbate screens or turns them.", "peaks": [{"per_cm": 2056, "gain": 18, "mostly": "Ge–H stretch of GeH on three Si"}, {"per_cm": 1921, "gain": 28, "mostly": "Sn–H stretch of SnH₃ on Ge"}]}, "notes": ["No bands were calculated before the step, where the reacting site has only bare atoms."], "run_times": ["r²SCAN+rVV10 relaxation in VASP, after a rough warm-up in PBEsol (149 atoms): 1,065 s on 32 vCPUs (AMD EPYC).", "r²SCAN+rVV10 force constants and dipole derivatives by finite differences in VASP, after a rough warm-up in PBEsol, 2 runs (149 atoms): 8,381 to 10,486 s each on 32 vCPUs (AMD EPYC, Intel Xeon).", "r²SCAN+rVV10 forces in two fields along the normal in VASP, after a rough warm-up in PBEsol (149 atoms): 1,734 s on 32 vCPUs (Intel Xeon).", "rev-vdW-DF2 relaxation in VASP, after a rough warm-up in PBEsol (149 atoms): 2,248 s on 16 vCPUs (AMD EPYC).", "rev-vdW-DF2 force constants and dipole derivatives by finite differences in VASP, after a rough warm-up in PBEsol (149 atoms): 14,584 s on 16 vCPUs (Intel Xeon).", "rev-vdW-DF2 forces in two fields along the normal in VASP, after a rough warm-up in PBEsol (149 atoms): 1,328 s on 16 vCPUs (AMD EPYC).", "PBEsol relaxation in VASP, after a rough warm-up in PBEsol (149 atoms): 1,774 s on 16 vCPUs (AMD EPYC).", "PBEsol force constants and dipole derivatives by finite differences in VASP, after a rough warm-up in PBEsol (149 atoms): 5,464 s on 16 vCPUs (AMD EPYC).", "PBEsol Born charges by perturbation theory in VASP, after a rough warm-up in PBEsol (149 atoms): 3,577 s on 16 vCPUs (AMD EPYC).", "PBEsol forces in two fields along the normal in VASP, after a rough warm-up in PBEsol (149 atoms): 800 s on 16 vCPUs (AMD EPYC)."]}